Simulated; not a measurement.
{"formula": "MgMnRh2", "space_group": "P4/mmm", "property": "plasma frequency and Fermi velocity", "method": {"name": "r²SCAN", "program": "The DFT code and BoltzTraP2 26.3.1", "known_error": "In our tests on 28 metals, its plasma frequencies missed the measured ones by 13% in the median and were mostly too high, most of all in the magnets Fe and FeSn, at 1.7 and 2.6 times the measured."}, "notes": ["BoltzTraP2 interpolated the bands from 2662 irreducible k-points. The sums over the Fermi surface are at 300 K, without spin–orbit coupling, averaged over magnetic domains. The plasma frequency is Drude's, unscreened. All electrons are taken to have one mean free path λ, which isn't calculated. Correlations that make electrons heavier are left out.", "These are the figures of the magnetic order that is given, and can change much with that order.", "The remaining notes are on the crystal's structure and ground state.", "r²SCAN can give a metal moments that are too large, or that the real one lacks, and can choose the wrong order."], "caution": "The crystal's structure or ground state is in some doubt; see the notes after the results.", "values": {"plasma_frequency_eV": 3.79, "rms_fermi_velocity_1e5_m_per_s": 3.7, "resistivity_times_mean_free_path_1e-16_ohm_m2": 14.0, "lowest_plasma_frequency_eV": 3.63, "highest_plasma_frequency_eV": 3.87, "resistivity_times_mean_free_path_along_best_axis_1e-16_ohm_m2": 13.9, "resistivity_times_mean_free_path_along_worst_axis_1e-16_ohm_m2": 14.3}, "structure": {"cell": {"a": 3.051, "c": 6.135}, "sites": [["Mg", "1a", 0, 0, 0], ["Mn", "1b", 0, 0, 0.5], ["Rh", "2h", 0.5, 0.5, 0.2599]], "relaxed_in": "r²SCAN", "starting_structure": "a calculated one from the Open Quantum Materials Database"}, "ground_state": {"method": "r²SCAN", "program": "dft", "energy_above_hull_meV_per_atom": 0, "magnetic_order": "antiferromagnetic"}, "notes_on_the_results": {"notes": ["The plasma frequency is 3.87 eV in the ab plane and 3.63 along c, with a root mean square of 3.79. On their own k-mesh, these sums have 0.57 states per eV and atom at the Fermi level.", "The resistivity times λ is 13.9 × 10⁻¹⁶ Ω m² in the ab plane and 14.3 along c, with a harmonic mean of 14.0.", "The remaining notes are on the crystal's structure and ground state.", "In its magnetic order, a distortion shifts atoms by up to 0.02 Å, which is averaged out in the structure that is given."]}, "run_times": {"this_property": ["r²SCAN single point with band energies, 18 runs (16 atoms, 384 k-points, spin-polarised): from 41 s (bands at 65 k-points) to 84 s (bands at 380 k-points) on 16 vCPUs (AMD EPYC), summing to 20 min.", "BoltzTraP2, band interpolation and Boltzmann transport, 5 runs (16 atoms, 16 bands): from 4 s (65 irreducible k-points) to 49 s (2,662 irreducible k-points) on 4 vCPUs (AMD EPYC), summing to 72 s.", "Together these used 5.5 vCPU-hours."]}}